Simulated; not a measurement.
{"formula": "GeSi2As3", "space_group": "C2/m", "property": "orbital make-up of the electronic states", "method": {"name": "r²SCAN+rVV10, with Löwdin's projections of the states", "program": "our DFT code", "known_error": "In our tests on 61 crystals, our DFT code and VASP agreed within 0.05 eV on a centre and 1 point on a share nine times in ten, but another choice of orbitals often changes a share by 10 to 60% of itself, and typically moves a centre by 0.1 eV, or by 0.3 for an early metal's d and 0.7 for a metal's p."}, "notes": ["Our DFT code projects the states on free atoms' orbitals, made orthogonal by Löwdin's method, and our own script averages over energy, so counts and shares are approximate.", "A shell's centre is the mean energy of the middle 80% of its filled states, over all its element's atoms, and its marks are the means around their 10% and 90% points. Its count includes its share of the bonds, so a formally empty shell has one too.", "Energies are from the valence-band top, and states are counted down to −17 eV. A shell may have gaps between its marks, so its centre is a mean and needn't be a level. Weight in a distant band can pull a mark far out, and the centre too.", "The shares of the highest filled and the lowest empty state are means over any states that are degenerate with them. Those within 0.3 eV can differ, since a flatter band nearby can outweigh that state.", "The rest of the states lies in shells that aren't named, such as most elements' outer s, or in no orbital, as between the atoms."], "caution": "The crystal's structure or ground state is in some doubt; see the notes after the results.", "structure": {"cell": {"a": 16.132, "b": 3.707, "c": 9.63, "beta": 105.05}, "sites": [["Ge", "4i", 0.0682, 0, 0.0923], ["Si", "4i", 0.262, 0, 0.7066], ["Si", "4i", 0.3683, 0, 0.582], ["As", "4i", 0.0388, 0, 0.3325], ["As", "4i", 0.3344, 0, 0.3269], ["As", "4i", 0.3426, 0, 0.9507]], "relaxed_in": "r²SCAN+rVV10", "starting_structure": "a calculated one from the Open Quantum Materials Database"}, "values": {"filled_shells": {"Ge 4s": {"electrons_per_atom": 1.3, "centre_eV": -9.25, "lower_mark_eV": -13.2, "upper_mark_eV": -5.3}, "Ge 4p": {"electrons_per_atom": 2.5, "centre_eV": null, "lower_mark_eV": null, "upper_mark_eV": -1.5}, "Si 3p": {"electrons_per_atom": 2.6, "centre_eV": null, "lower_mark_eV": null, "upper_mark_eV": -1.6}, "As 4s": {"electrons_per_atom": 1.7, "centre_eV": -10.63, "lower_mark_eV": -13.2, "upper_mark_eV": -3.9}, "As 4p": {"electrons_per_atom": 3.4, "centre_eV": -3.27, "lower_mark_eV": -7.5, "upper_mark_eV": -1.3}}, "shares_within_0.3_eV_of_the_valence_band_top_percent": {"As 4p": 60, "Si 3p": 21, "As 4s": 8, "Ge 4p": 4, "Ge 4s": 2, "the rest": 5}, "shares_within_0.3_eV_of_the_conduction_band_bottom_percent": {"As 4p": 38, "Ge 4s": 26, "Si 3p": 11, "Ge 4p": 7, "As 4s": 5, "the rest": 12}, "shares_of_the_highest_filled_state_percent": {"As 4p": 62, "Si 3p": 18, "As 4s": 7, "Ge 4s": 4, "Ge 4p": 3, "the rest": 5}, "shares_of_the_lowest_empty_state_percent": {"As 4p": 36, "Ge 4s": 26, "Si 3p": 11, "Ge 4p": 7, "As 4s": 5, "the rest": 14}}, "ground_state": {"method": "r²SCAN+rVV10", "program": "our DFT code", "energy_above_hull_meV_per_atom": 0, "magnetic_order": "none"}, "notes_on_the_results": {"notes": ["Part of Ge 4p lies far down, among the s bands, which pull its lower mark down to −11.4 eV, and can pull its centre too, which comes out at −4.36 eV, so neither is given as a value.", "Part of Si 3p lies far down, among the s bands, which pull its lower mark down to −11.5 eV, and can pull its centre too, which comes out at −4.68 eV, so neither is given as a value.", "The remaining notes are on the crystal's structure and ground state.", "At its size, the gap in r²SCAN+rVV10 is typically 20 to 40% too narrow, by our tests, and can be under half the real one."]}, "run_times": {"this_property": ["Our DFT code, r²SCAN+rVV10 single point with density of states (12 atoms, 147 k-points, 1,350-point k-mesh for the density of states): 46 s on 16 vCPUs (AMD EPYC)."]}}